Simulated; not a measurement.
{"formula": "C26H24N2O4", "space_group": "P-1", "property": "electric field gradients and quadrupole couplings", "method": {"name": "r²SCAN+rVV10", "program": "dft", "known_error": "In our tests on 74 crystals, 83 quadrupole couplings of various elements lay typically 10% from the measured ones, and within 25% four times in five, though small ones can be far off."}, "notes": ["The gradients are for atoms at rest. Vzz is the tensor's principal value of largest size. A coupling is the size of eQVzz/h, for the isotope's tabulated quadrupole moment Q (Stone, IAEA, INDC(NDS)-0833, 2021). A site's number counts its element's sites in the structure's order.", "Our tests had no ²H, and no ¹⁴N in a molecule. Where water or a CH₃, NH₃ or NH₄ group turns, a measured coupling is an average, and can be far smaller.", "The remaining notes are on the crystal's structure and ground state.", "In a crystal of molecules, the gap in r²SCAN+rVV10 was typically 35 to 45% narrower than by G₀W₀ in our tests."], "structure": {"cell": {"a": 6.322, "b": 6.774, "c": 12.26, "alpha": 77.47, "beta": 81.33, "gamma": 80.06}, "sites": [["C", "2i", 0.0335, 0.0805, 0.3364], ["C", "2i", 0.0385, 0.2373, 0.3919], ["C", "2i", 0.1517, 0.6713, 0.5545], ["C", "2i", 0.1634, 0.9837, 0.667], ["C", "2i", 0.1708, 0.146, 0.7304], ["C", "2i", 0.1952, 0.5742, 0.8802], ["C", "2i", 0.1963, 0.7315, 0.9354], ["C", "2i", 0.347, 0.7375, 0.556], ["C", "2i", 0.3529, 0.8926, 0.6126], ["C", "2i", 0.3897, 0.972, 0.998], ["C", "2i", 0.3907, 0.8013, 0.9377], ["C", "2i", 0.4234, 0.2945, 0.117], ["C", "2i", 0.4373, 0.4532, 0.1693], ["H", "2i", 0.0482, 0.5153, 0.8758], ["H", "2i", 0.0477, 0.7999, 0.9777], ["H", "2i", 0.1476, 0.5496, 0.5106], ["H", "2i", 0.1804, 0.0055, 0.2958], ["H", "2i", 0.1911, 0.288, 0.3942], ["H", "2i", 0.2671, 0.2482, 0.119], ["H", "2i", 0.2868, 0.106, 0.9563], ["H", "2i", 0.2939, 0.534, 0.2099], ["H", "2i", 0.3069, 0.9294, 0.0832], ["H", "2i", 0.3606, 0.3192, 0.7651], ["H", "2i", 0.4939, 0.6703, 0.5116], ["H", "2i", 0.5037, 0.9455, 0.615], ["O", "2i", 0.013, 0.2157, 0.7894], ["O", "2i", 0.3624, 0.2044, 0.7183], ["N", "2i", 0.3754, 0.4823, 0.8291]], "relaxed_in": "r²SCAN+rVV10", "starting_structure": "a measured one from the Crystallography Open Database"}, "values": {"sites": {"C1": {"Vzz_1e21_V_per_m2": 3.28, "asymmetry": 0.07}, "C2": {"Vzz_1e21_V_per_m2": 2.81, "asymmetry": 0.17}, "C3": {"Vzz_1e21_V_per_m2": 3.15, "asymmetry": 0.2}, "C4": {"Vzz_1e21_V_per_m2": 2.29, "asymmetry": 0.58}, "C5": {"Vzz_1e21_V_per_m2": 3.64, "asymmetry": 0.73}, "C6": {"Vzz_1e21_V_per_m2": 3.04, "asymmetry": 0.73}, "C7": {"Vzz_1e21_V_per_m2": 2.64, "asymmetry": 0.13}, "C8": {"Vzz_1e21_V_per_m2": 2.9, "asymmetry": 0.14}, "C9": {"Vzz_1e21_V_per_m2": 3.35, "asymmetry": 0.08}, "C10": {"Vzz_1e21_V_per_m2": 0.7, "asymmetry": 0.73}, "C11": {"Vzz_1e21_V_per_m2": 3.91, "asymmetry": 0.19}, "C12": {"Vzz_1e21_V_per_m2": 2.63, "asymmetry": 0.11}, "C13": {"Vzz_1e21_V_per_m2": 3.19, "asymmetry": 0.71}, "H1": {"Vzz_1e21_V_per_m2": 2.77, "asymmetry": 0.06, "isotope": "2H", "quadrupole_coupling_size_MHz": 0.191, "highest_NQR_line_MHz": 0.146}, "H2": {"Vzz_1e21_V_per_m2": 2.88, "asymmetry": 0.08, "isotope": "2H", "quadrupole_coupling_size_MHz": 0.199, "highest_NQR_line_MHz": 0.153}, "H3": {"Vzz_1e21_V_per_m2": 2.92, "asymmetry": 0.07, "isotope": "2H", "quadrupole_coupling_size_MHz": 0.202, "highest_NQR_line_MHz": 0.155}, "H4": {"Vzz_1e21_V_per_m2": 2.83, "asymmetry": 0.04, "isotope": "2H", "quadrupole_coupling_size_MHz": 0.196, "highest_NQR_line_MHz": 0.149}, "H5": {"Vzz_1e21_V_per_m2": 2.9, "asymmetry": 0.07, "isotope": "2H", "quadrupole_coupling_size_MHz": 0.201, "highest_NQR_line_MHz": 0.154}, "H6": {"Vzz_1e21_V_per_m2": 2.9, "asymmetry": 0.07, "isotope": "2H", "quadrupole_coupling_size_MHz": 0.201, "highest_NQR_line_MHz": 0.154}, "H7": {"Vzz_1e21_V_per_m2": 2.67, "asymmetry": 0.03, "isotope": "2H", "quadrupole_coupling_size_MHz": 0.185, "highest_NQR_line_MHz": 0.14}, "H8": {"Vzz_1e21_V_per_m2": 2.68, "asymmetry": 0.08, "isotope": "2H", "quadrupole_coupling_size_MHz": 0.185, "highest_NQR_line_MHz": 0.142}, "H9": {"Vzz_1e21_V_per_m2": 2.6, "asymmetry": 0.04, "isotope": "2H", "quadrupole_coupling_size_MHz": 0.18, "highest_NQR_line_MHz": 0.137}, "H10": {"Vzz_1e21_V_per_m2": 1.23, "asymmetry": 0.26, "isotope": "2H", "quadrupole_coupling_size_MHz": 0.085, "highest_NQR_line_MHz": 0.069}, "H11": {"Vzz_1e21_V_per_m2": 2.89, "asymmetry": 0.07, "isotope": "2H", "quadrupole_coupling_size_MHz": 0.2, "highest_NQR_line_MHz": 0.153}, "H12": {"Vzz_1e21_V_per_m2": 2.89, "asymmetry": 0.04, "isotope": "2H", "quadrupole_coupling_size_MHz": 0.2, "highest_NQR_line_MHz": 0.152}, "O1": {"Vzz_1e21_V_per_m2": -14.6, "asymmetry": 0.15, "isotope": "17O", "quadrupole_coupling_size_MHz": 9.02, "highest_NQR_line_MHz": 2.69}, "O2": {"Vzz_1e21_V_per_m2": 11.8, "asymmetry": 0.06, "isotope": "17O", "quadrupole_coupling_size_MHz": 7.31, "highest_NQR_line_MHz": 2.19}, "N": {"Vzz_1e21_V_per_m2": -7.5, "asymmetry": 0.16, "Vzz_axis": "at 59° to its shortest bond (to C)", "isotope": "14N", "quadrupole_coupling_size_MHz": 3.71, "highest_NQR_line_MHz": 2.93}}}, "ground_state": {"method": "r²SCAN+rVV10", "program": "dft", "energy_above_hull_meV_per_atom": 166, "magnetic_order": "none"}, "notes_on_the_results": {"notes": ["By Löwdin's projections, N's p orbital along the axis of Vzz holds 1.52 electrons, and the two across it 1.19 each on average. These counts move charge from anions to cations, so they compare only between sites with like neighbours, and to about 0.03 electron. In our tests such counts followed large changes of a gradient, but not always those of about 10%.", "The remaining notes are on the crystal's structure and ground state.", "Its volume ends 5% smaller than in the measured structure from which it began. The calculation leaves out thermal and zero-point expansion."]}, "run_times": {"this_property": ["r²SCAN+rVV10 single point with electric field gradients (56 atoms, 96 k-points): 14 s on 16 vCPUs (AMD EPYC).", "r²SCAN+rVV10 single point (56 atoms, 96 k-points): 58 s on 16 vCPUs (Intel Xeon).", "Together these used 19 vCPU-minutes."]}}